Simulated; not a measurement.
{"formula": "PbTiO3", "space_group": "P2/c", "property": "phonon spectrum", "method": {"name": "harmonic phonons by finite displacements in r²SCAN", "program": "The DFT code for the forces and phonopy 4.13 for the interpolation, with our own scripts for the force constants and sums", "known_error": "In our tests of r²SCAN on insulators without moments, the highest optical frequency at Γ, without any longitudinal shift, was typically 1.3% from the measured one (91 crystals) and the entropy at 298 K 1.2% (62), with nine in ten within about 6 and 4%, but one soft polar mode was 30% too low."}, "notes": ["The force constants are from frozen waves at 8 distinct wavevectors, on a superlattice that is at least 10 Å across.", "The LO–TO splitting is from Born charges and ε∞ found by perturbation theory with r²SCAN.", "The optical frequencies at Γ are without the shift of the longitudinal modes.", "The sums over the modes are given whether or not the crystal survives to each temperature, and leave out anharmonicity and thermal expansion.", "An instability between the calculated wavevectors could be missed, as could a weak one to a uniform strain.", "The Debye temperature is that of a Debye spectrum with the same mean frequency, and can lie far from the usual one, which rests on the sound waves.", "Wavevectors q are in the reciprocal axes of the conventional cell.", "The vibrations are calculated without spin–orbit coupling, which can shift them with such heavy atoms.", "The remaining notes are on the crystal's structure and ground state.", "In a wide-gap oxide of Ti, V, Nb, Ta, Mo or W, the gap in r²SCAN is typically 0 to 15% below the measured edge of absorption, by our tests.", "With spin–orbit coupling a gap in r²SCAN is usually too narrow, so it needn't be nearer the real one than the gap without."], "caution": "Some of these results are doubtful; see the notes after them.", "structure": {"cell": {"a": 5.68, "b": 5.169, "c": 6.022, "beta": 105.38}, "sites": [["Pb", "2e", 0, 0.2089, 0.25], ["Ti", "2f", 0.5, 0.706, 0.25], ["O", "2b", 0.5, 0.5, 0], ["O", "4g", 0.2293, 0.1032, 0.6521]], "relaxed_in": "r²SCAN", "starting_structure": "a calculated one from the Alexandria database"}, "values": {"has_imaginary_modes": false, "highest_frequency_cm-1": 916, "optical_frequencies_at_gamma_cm-1": [53, 63, 73, 83, 103, 108, 141, 154, 155, 181, 214, 256, 260, 283, 293, 310, 329, 362, 395, 396, 488, 660, 671, 674, 683, 810, 895], "highest_longitudinal_frequency_at_gamma_cm-1": 915, "frequencies_at_zone_boundary_cm-1": {"q = (1/2, 1/2, 0)": [17, 19, 59, 66, 68, 96, 99, 104, 138, 147, 162, 169, 206, 216, 239, 252, 293, 309, 318, 324, 329, 374, 449, 474, 661, 670, 681, 790, 803, 906], "q = (0, 1/2, 0)": [29, 38, 53, 63, 75, 81, 83, 84, 121, 134, 148, 172, 193, 198, 253, 260, 286, 307, 322, 347, 362, 365, 393, 474, 668, 674, 682, 769, 837, 914], "q = (0, 0, 1/2)": [36, 36, 62, 62, 87, 87, 95, 95, 156, 156, 187, 187, 219, 219, 251, 251, 293, 293, 307, 307, 355, 355, 452, 452, 671, 671, 733, 733, 887, 887], "q = (1/2, 1/2, 1/2)": [38, 38, 61, 61, 92, 92, 120, 120, 149, 149, 174, 174, 204, 204, 233, 233, 253, 253, 325, 325, 390, 390, 452, 452, 670, 670, 733, 733, 872, 872], "q = (0, 1/2, 1/2)": [45, 45, 62, 62, 79, 79, 131, 131, 149, 149, 188, 188, 213, 213, 258, 258, 271, 271, 310, 310, 337, 337, 454, 454, 673, 673, 730, 730, 881, 881], "q = (1/2, 0, 0)": [49, 49, 49, 66, 85, 88, 107, 132, 135, 174, 177, 187, 190, 214, 252, 256, 272, 279, 291, 322, 356, 363, 392, 498, 669, 669, 700, 815, 860, 896], "q = (1/2, 0, 1/2)": [53, 53, 60, 60, 85, 85, 127, 127, 151, 151, 193, 193, 205, 205, 212, 212, 292, 292, 329, 329, 359, 359, 428, 428, 670, 670, 758, 758, 884, 884]}, "dispersion_cm-1": {"(ζ, 0, 0)": {"ζ = 0": [0, 0, 0, 54, 63, 77, 83, 103, 108, 154, 154, 181, 202, 214, 256, 261, 283, 293, 310, 329, 362, 395, 396, 488, 669, 674, 683, 810, 864, 895], "ζ = 1/4*": [29, 33, 53, 62, 63, 93, 96, 109, 112, 169, 177, 186, 196, 201, 247, 264, 278, 291, 310, 312, 363, 379, 394, 494, 669, 671, 692, 812, 862, 896], "ζ = 1/2": [49, 49, 49, 66, 85, 88, 107, 132, 135, 174, 177, 187, 190, 214, 252, 256, 272, 279, 291, 322, 356, 363, 392, 498, 669, 669, 700, 815, 860, 896]}, "(0, ζ, 0)": {"ζ = 0": [0, 0, 0, 53, 63, 73, 83, 103, 108, 141, 155, 159, 196, 214, 256, 260, 291, 297, 310, 329, 362, 395, 396, 488, 660, 671, 683, 810, 828, 915], "ζ = 1/4*": [26, 30, 45, 46, 65, 77, 82, 102, 108, 142, 144, 170, 198, 212, 231, 280, 285, 308, 309, 335, 360, 382, 397, 481, 664, 672, 683, 787, 834, 916], "ζ = 1/2": [29, 38, 53, 63, 75, 81, 83, 84, 121, 134, 148, 172, 193, 198, 253, 260, 286, 307, 322, 347, 362, 365, 393, 474, 668, 674, 682, 769, 837, 914]}, "(0, 0, ζ)": {"ζ = 0": [0, 0, 0, 55, 63, 83, 84, 103, 108, 149, 154, 181, 186, 214, 256, 283, 284, 293, 310, 329, 386, 395, 396, 488, 665, 674, 683, 810, 841, 895], "ζ = 1/4*": [11, 31, 49, 65, 79, 86, 101, 102, 129, 151, 162, 180, 191, 224, 250, 266, 289, 290, 319, 322, 365, 375, 418, 481, 668, 672, 698, 777, 866, 894], "ζ = 1/2": [36, 36, 62, 62, 87, 87, 95, 95, 156, 156, 187, 187, 219, 219, 251, 251, 293, 293, 307, 307, 355, 355, 452, 452, 671, 671, 733, 733, 887, 887]}}, "density_of_states": {"bin_width_cm-1": 50, "percent_of_modes": [6, 15, 9, 12, 7, 9, 9, 6, 3, 3, 0, 0, 0, 8, 2, 2, 3, 4, 1]}, "mean_frequency_cm-1": 317, "mean_frequency_by_element_cm-1": {"Pb": 84, "Ti": 378, "O": 375}, "debye_temperature_of_the_mean_frequency_K": 609, "widest_gap_cm-1": 162, "branch_groups": [{"branches": 24, "range_cm-1": [0, 498], "kinetic_energy_percent": {"O": 55, "Pb": 25, "Ti": 20}}, {"branches": 6, "range_cm-1": [660, 916], "kinetic_energy_percent": {"O": 78, "Ti": 22}}], "zero_point_energy_meV_per_atom": 59.0, "vibrational_free_energy_meV_per_atom": {"50 K": 58, "100 K": 55, "200 K": 40, "298 K": 16, "600 K": -92, "1000 K": -292}, "vibrational_entropy_J_per_K_mol_atoms": {"50 K": 3.9, "100 K": 9.5, "200 K": 19.2, "298 K": 26.5, "600 K": 41.7, "1000 K": 53.9}, "isochoric_heat_capacity_J_per_K_mol_atoms": {"50 K": 5.7, "100 K": 10.9, "200 K": 16.8, "298 K": 19.8, "600 K": 23.2, "1000 K": 24.3}, "isochoric_specific_heat_at_298_K_J_per_g_K": 0.327, "mean_on_site_force_constant_N_per_m": {"Pb": 132, "Ti": 541, "O": 194}, "rms_displacement_along_one_axis_at_298_K_Å": null, "rms_displacement_along_one_axis_at_0_K_Å": null, "rms_displacement_by_axis_at_298_K_Å": null}, "measured": ["Measured on TiPbO3 (P4mm): Debye temperature 337 K (polycrystal, calorimetric, specific heat).", "Measured on PbTiO3 (macedonite, P4mm): heat capacity 104.4 J/(mol K) (298.15 K).", "Measured on PbTiO3 (tetragonal, P4mm): highest zone-centre phonon 794 cm⁻¹ (single crystal, A1(LO3) mode, Raman).", "Measured on PbTiO3 (P4mm): standard entropy 112 J/(mol K) (298 K).", "Measured on PbTiO3 (distorted CaTiO3 type, P4mm): standard entropy 26.75 cal/(mol K), or 22.38 J/(K·mol of atoms) (298 K)."], "ground_state": {"method": "r²SCAN", "program": "dft", "energy_above_hull_meV_per_atom": 52, "magnetic_order": "none"}, "notes_on_the_results": {"notes": ["No mode is imaginary at the wavevectors that were calculated. Between them the interpolation dips to 10i cm⁻¹ in a few modes, which is probably its own error. Calculated directly at q = (0, 0, 1/6), where it gave 6i, the lowest mode is 17 cm⁻¹.", "The zone's boundary is listed only where a wave doubles the cell. The softest mode there has 54% of its kinetic energy on Pb, 31% on O and 14% on Ti. O moves furthest.", "The displacements are unsettled and may be far off, and the sums at 50 to 200 K are less sure than the rest, since they rest on the longest waves, which the interpolation makes too soft.", "The dispersion's lines are in the reciprocal axes of the conventional cell, and run from Γ up to the wave that doubles the primitive cell. A point with * is interpolated, which is least sure for the lowest branches, and can make a real mode imaginary. At ζ = 0 the longitudinal modes have their shift for that direction. Here the interpolation may well make the lowest modes too soft.", "The remaining notes are on the crystal's structure and ground state.", "The crystal's relaxation began in space group C2/c with 20 atoms in the primitive cell, and ended within 0.03 Å of the higher symmetry of space group P2/c.", "The crystal lies 52 meV per atom above another structure of this formula, a measured one (COD 2107521) in space group P4mm."]}, "run_times": {"this_property": ["r²SCAN single point, 22 runs (10 atoms): from 18 s (128 k-points) to 27 s (144 k-points) on 4 vCPUs (AMD EPYC), summing to 7.9 min.", "r²SCAN single point, 68 runs: from 9 s (20 atoms, 4×4×4 k-mesh) to 50 s (60 atoms, 24 k-points) on 16 vCPUs (AMD EPYC), summing to 20 min.", "r²SCAN DFPT permittivity and Born charges with their ground state (10 atoms, 60 k-points, further k-points of its own for the field's response): 10 s on 16 vCPUs (AMD EPYC).", "phonopy, phonon spectrum and thermal properties from given force constants (10 atoms): 3 s on 4 vCPUs (AMD EPYC).", "phonopy, phonon density of states from given force constants (10 atoms): 3 s on 4 vCPUs (AMD EPYC).", "phonopy, phonon dispersion from given force constants (10 atoms): 2 s on 4 vCPUs (AMD EPYC).", "Together these used 5.9 vCPU-hours."]}}